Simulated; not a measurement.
{"formula": "I", "space_group": "Cmce", "property": "a U for most anions' p and metals' d shells, and the gap", "method": {"name": "ACBN0, starting from the crystal as relaxed in r²SCAN+rVV10", "program": "Octopus 16.4; Quantum ESPRESSO 7.5", "run_in": "PBEsol+U by ACBN0", "as_run": ["Octopus calculated a U, less its J, for each shell below, from its own orbitals and occupations by ACBN0, self-consistently in PBEsol, without spin or spin–orbit coupling and with no atom moved."], "by_quantity": ["band gap: PBEsol with ACBN0's U's"], "in_general": "ACBN0 gives most anions' p shells and most metals' filled or filling d shells a U, from their Hartree–Fock energy, self-consistently in PBEsol without spin–orbit coupling. Its orbitals aren't orthogonalised, which can change gaps by 1 eV. A magnet starts from its ground state's order, and its orbitals' states aren't searched. On 67 crystals, four magnetic, our tests missed measured gaps by 0.5 eV on average, and by up to 2.4. Octopus calculates the U's and the bands, and Quantum ESPRESSO checks the gap with the same U's. Our own scripts read the gaps from them."}, "notes": ["Octopus calculated a U, less its J, for each shell below, from its own orbitals and occupations by ACBN0, self-consistently in PBEsol, without spin or spin–orbit coupling and with no atom moved.", "Hubbard U: I 5p 5.74 eV. No other shell gets one. A state counts towards a U by its share on that shell, so the U is smaller, often by half, where the shell's band mixes with another.", "The band edges were sought on the k-mesh, and at the ground state's own edges and nearest valleys."], "structure": {"cell": {"a": 7.337, "b": 4.545, "c": 9.757}, "sites": [["I", "8f", 0, 0.1622, 0.1207]], "relaxed_in": "r²SCAN+rVV10", "starting_structure": "a measured one from the Crystallography Open Database"}, "values": {"band_gap_by_ACBN0_in_eV": 1.65, "mean_U_of_the_most_electronegative_anion's_p_shell_by_ACBN0_in_eV": 5.7}, "notes_on_the_results": {"notes": ["Band gap: those U's give 1.65 eV (Quantum ESPRESSO, which checks it, gives 1.67 eV). It is indirect, and the least direct one is 2.14 eV. In plain PBEsol, on the same structure, the gap is 0.85 eV."]}, "run_times": {"this_calculation": ["Octopus, PBEsol ACBN0 self-consistent DFT+U ground state with a second run without U (4 atoms, 32 k-points, 26×26×58 real-space grid): 3.1 min on 16 vCPUs (Intel Xeon)."]}}